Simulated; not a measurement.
{"formula": "V14WMo", "space_group": "Cmmm", "property": "magnetic ground state among collinear orders", "method": {"name": "r²SCAN", "program": "dft", "known_error": "On metals of V to Ni other than oxides and halides in our tests, it told rightly whether a magnet has a net moment or is an antiferromagnet in 82 of 96, made strong magnets' net moments 14% too large on average, and gave moments to 13 of 22 that have no magnetic order. Its competing phases and elements may have used any of our builds. Put on one zero, their energies agreed within 0.13 meV per atom in nine of ten, but about one magnetic run in fifty ended in another state."}, "notes": ["The moments are spins alone, and a site's is that within a sphere whose radius is about 0.4 of its atom's shortest bond.", "A label such as V1 counts that element's sites, in the structure's order.", "The values with spin–orbit coupling rest on a further run, with no atom moved and the spins started along c. All the others leave it out.", "Plain r²SCAN's moments in the antiferromagnetic metals that we tested were about right where the measured ones are large, but 1 to 2 μB too high where those are about 2 μB or less. Plain r²SCAN also gives moments, small or large, to many metals that have no magnetic order."], "caution": "Some of these results are doubtful; see the notes after them.", "structure": {"cell": {"a": 6.046, "b": 8.568, "c": 8.455}, "sites": [["V", "2a", 0, 0, 0], ["V", "2b", 0.5, 0, 0], ["V", "4e", 0.25, 0.25, 0], ["V", "4f", 0.25, 0.25, 0.5], ["V", "8n", 0, 0.2509, 0.242], ["V", "8o", 0.2494, 0, 0.2475], ["W", "2c", 0.5, 0, 0.5], ["Mo", "2d", 0, 0, 0.5]], "relaxed_in": "r²SCAN", "starting_structure": "a calculated one from the Alexandria database"}, "values": {"magnetic_order": "antiferromagnetic", "kind_of_order_is_decided_in_this_method": true, "net_moment_μB_per_formula_unit": 0.0, "site_moments_μB": {"V1": [0.93, -0.93], "V3": [0.78, -0.78, 0.0], "V4": [0.34, -0.34, 0.0], "V5": [0.74, -0.74], "V6": [0.41, -0.41], "Mo": [0.07, -0.07]}, "with_spin_orbit": {"sizes_of_spin_moments_μB": {"V": {"from": 0.0, "to": 0.97}}}, "without_it_on_the_same_k_points": {"sizes_of_spin_moments_μB": {"V": {"from": 0.0, "to": 0.98}}}, "list_of_orders": [{"order": "the ground state's order (spins opposed in all of the V3–V5 pairs at 2.53 Å and all of the V1–V6 pairs at 2.57 Å)", "energy_meV_per_magnetic_atom": -5.7}, {"order": "spins opposed in all of the V3–V5 pairs at 2.53 Å, all of the V2–V6 pairs at 2.58 Å and all of the V2–V5 pairs at 2.93 Å (0.2 to 0.8 μB on only 79% of the V)", "energy_meV_per_magnetic_atom": -5.3}, {"order": "spins opposed in all of the V2–V5 pairs at 2.93 Å (0.6 μB on only 3/7 of the V)", "energy_meV_per_magnetic_atom": -3.2}, {"order": "no moments", "energy_meV_per_magnetic_atom": 0}]}, "ground_state": {"method": "r²SCAN", "program": "dft", "energy_above_hull_meV_per_atom": 13}, "notes_on_the_results": {"notes": ["By their coarse meshes of k-points, the list's energies can be several meV off.", "Spins are opposed in all of the V3–V5 pairs at 2.54 Å and in none of the V1–V3 pairs at 2.62 Å. The spins form alternating (110) layers, 1.2 to 2.5 Å apart. Only some starts reach its moments, and DFT often gives such a metal moments that the real one lacks, so this one's may not be real.", "This is the lowest state found from 28 collinear starts. The list's distances and energies, per magnetic atom, are from rougher runs with fewer k-points, on the structure relaxed from parallel spins. With the two compared states relaxed and with the full k-points, this state lies 9.4 meV per magnetic atom below the state without moments. The list leaves out further states, from −3.0 up. The atoms that count as magnetic here are 3/7 of the V.", "In its magnetic order, a distortion strains the crystal by up to 0.6%, which is averaged out in the structure that is given."]}}